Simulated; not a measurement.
{"reaction": "[Fe(C₆H₅N₃)(H₂O)₅]³⁺ + C₆H₅N₃ ⇌ [Fe(C₆H₅N₃)₂(H₂O)₄]³⁺ + H₂O", "what": "Binding of C₆H₅N₃, to give Fe(III) with 2 × benzotriazole, at a net charge of +3", "ligand": {"name": "benzotriazole", "as_a_neutral_molecule": "C₆H₅N₃", "SMILES_without_its_movable_protons,_and_with_its_donors_numbered": "c12ccccc1[n-:1][n:2][n:3]2"}, "about": "An equilibrium in water at 25 °C and infinite dilution, of the sort that decides what wet etches, cleans and polishes dissolve and keep in solution. A complex here has one central atom, and is given in its lowest form found, with whatever number of bound waters that has. Ions and ligands are crossed to fill series, so many of these species would really precipitate, polymerise or react further, or form too slowly to be seen, and none of that is considered.", "series": ["Binding of C₆H₅N₃, to give M(III) with 2 × benzotriazole, at a net charge of +3", "Binding of L, with a charge of 0, to give Fe(III) with 2 × L, at a net charge of +3", "Binding of C₆H₅N₃, to give Fe(III) with n × benzotriazole, at a net charge of +3"], "method": {"solvent": "There are two models of the water, both inside a continuum. The fuller one gives each solute 12 explicit outer waters, beyond any that are bound to its centre. The other has no outer waters. The continuum has no hydrogen bonds, and hydrates small or highly charged ions too weakly, so without outer waters a reaction that neutralises charge is often too favourable by many powers of ten.", "structures": "The learned potential OrbMol-v2, with a cheap continuum and corrections from DFT, searched the number of bound waters, the donors, the protons' places, the shape and the conformation. The lowest forms were then relaxed in B3LYP-D4 by PySCF, in C-PCM water with SMD's radii, with def2-SVP on H to F, def2-TZVP on heavier atoms (less the main groups' f functions), and diffuse functions on N, chalcogens and halogens. They were ranked by their free energy in ωB97M-V, the main method, less 8 kJ/mol for each bound water, which is our estimate of its gain from outer waters. The lowest was given outer waters, as were any close second and any likely form with one or two more bound waters, which may last only among outer ones. The lowest of those was then taken, by that method and the potential's vibrations, or by DFT's own where those were in doubt. It's used in every method. The model with no outer waters uses the form from which that cluster was begun, which needn't be its own lowest. Except under its clusters, a species is described below as it is with no outer waters.", "outer_waters": "The learned potential searched about 250 arrangements of the outer waters on that form, and B3LYP-D4 relaxed the whole of the likeliest cluster in which the solute keeps its protons and ligands. Its vibrations are from one-sided differences of DFT's forces, less the potential's estimate of their anharmonic error. A solute X has the chemical potential of X(H₂O)₁₂, less that of (H₂O)₁₂ at a twelfth of the liquid's concentration. One minimum so stands for the liquid's many arrangements. Bound waters may come off as it relaxes, which leaves more than 12 outer ones, and those further ones are subtracted at water's own chemical potential. The solute's conformation isn't searched again among the waters, so it may keep an inner hydrogen bond that they would really open. A free ligand, or an ion with only water's ligands, usually has the mean of two or three independent searches. Any CCSD(T) value with outer waters is ωB97M-V's, plus what CCSD(T) changes in the reaction without them, in which each proton is for this counted as H₃O⁺ less H₂O. There is none if a species has another form among the waters.", "free_energies": "All methods share the terms for nuclear motion: a rigid rotor with B3LYP-D4's unscaled harmonic vibrations, from differences of its forces, with Grimme's free-rotor entropy for modes under about 100 cm⁻¹. Small imaginary wavenumbers, which waters' nearly free turns often give, count as real. The terms include the spin's multiplicity and the symmetry number, which for a complex and its clusters is that of its donors on the nearest ideal polyhedron, halved if it's chiral and its ligand isn't. A linear complex has the whole molecule's, if that is larger. Other forms, conformers and orbital degeneracy aren't counted. Solutes are at 1 mol/L, and water is the pure liquid.", "stand_ins": "So it searched again, with a closed-shell element standing in for the centre, for the forms of [Fe(C₆H₅N₃)(H₂O)₅]³⁺, and for the forms of [Fe(C₆H₅N₃)₂(H₂O)₄]³⁺. DFT relaxed both results with the real element, and the second was taken if it was clearly lower or a new form.", "energies": "Final energies are single points by PySCF, in the def2-TZVPD basis with density fitting, in SMD's continuum of water at 25 °C, with SMD18's radii for Br and I and at least 2 Å for each metal. Elements past Kr have def2's scalar-relativistic core potentials, and there is no other relativity, no spin–orbit coupling and no counterpoise correction. The second continuum is C-PCM, with 1.2 times the van der Waals radii (1.32 Å for H, and at least 2.4 Å for metals) and no surface tensions. The values in a vacuum are on the same structures. There most ions with two or more negative charges don't bind their last electrons, which only the basis holds in. Open shells are unrestricted. Several fillings of the centre's open shell were tried where its levels lie close.", "water": "With outer waters, a water molecule's chemical potential is the step from (H₂O)₁₂ to (H₂O)₁₃, by the means of about 16 searches of each. Without them, it's that of one molecule in the continuum, at 55.34 mol/L.", "properties": "Charges, spins and Wiberg's bond orders are of ωB97M-V's orbitals in SMD, in intrinsic atomic orbitals that are built on the free atoms' Hartree–Fock orbitals. The frontier levels are that calculation's too, where the lowest empty one is often a diffuse state, and the dipole is about the centre of mass.", "tests": "Of 464 species that were searched again with twice the starts, 13 came out over 14 kJ/mol lower with outer waters, which is 2.5 powers of ten in a constant, and 13 as much higher. The largest fall was 25 kJ/mol. Of 925 searches of outer waters on ions that had several, 1 ended over 25 kJ/mol above their middle one, or the lower of two. Such a stray is left out, but wouldn't be noticed in a complex with a ligand, which nearly always has only one. In 189 reactions with no outer waters, ωB97M-V/def2-QZVPPD was 2.9 kJ/mol from the main method on average (4.2% of their free energies' mean size). In 189 reactions with no outer waters, ωB97M-V by Psi4 was 0.9 kJ/mol from the main method on average (1.3% of their free energies' mean size).", "runs": "The runs below include those on rival forms, whose warnings needn't apply to the forms that are used."}, "doubts": ["Some of these results are doubtful; see the notes after them."], "results": [{"model": "with 12 outer waters", "equation": "[Fe(C₆H₅N₃)(H₂O)₅]³⁺ + C₆H₅N₃ ⇌ [Fe(C₆H₅N₃)₂(H₂O)₄]³⁺ + H₂O", "known_error": "Against 553 binding constants that were measured, or follow from measured constants, ωB97M-V's values with 12 outer waters were 2.5 powers of ten off on average (50% of their mean size), with a mean error of +1.8. The other methods' average misses were: PBE0-D3(BJ) 3.3, r²SCAN-D4 2.9, CCSD(T) 2.5 (on 131). Between like-charged cases that differ only in the ion or the ligand, the 2741 changes were off by 67% of their measured mean size, and 92% of the 1754 of a power of ten or more had the right sign. Within one oxidation state, the 2708 changes were off by 67% of their measured mean size, and 92% of the 1736 of a power of ten or more had the right sign. The check of ωB97M-V, whose marks were 2 powers of ten, 50% and 85%, was missed. For the 270 with a ligand that we class, like this one, as binding by one donor, the mean error was +0.3, with a standard deviation of 1.9. For the 19 with this ion, the mean error was +2.4, with a standard deviation of 4.2. Too few have this case's charges or this ligand to give an error for those.", "scatter": "Independent searches of one solute's outer waters scatter by about 6 kJ/mol, which here is a standard deviation of about 1.5 in the value.", "log₁₀ K of binding": {"ωB97M-V": 1.4, "PBE0-D3(BJ)": 1.3, "r²SCAN-D4": 0.7}, "agreement": "The 3 methods agree in sign, and span 0.7, or 50% of ωB97M-V's value. They share the structures and the model of the water, whose errors aren't in that spread."}, {"model": "with no outer waters", "equation": "[Fe(C₆H₅N₃)(H₂O)₅]³⁺ + C₆H₅N₃ ⇌ [Fe(C₆H₅N₃)₂(H₂O)₄]³⁺ + H₂O", "known_error": "Against 553 binding constants that were measured, or follow from measured constants, ωB97M-V's values with no outer waters were 9.3 powers of ten off on average (185% of their mean size), with a mean error of +9.3. The other methods' average misses were: PBE0-D3(BJ) 10.0, r²SCAN-D4 10.1, LC-ωPBE-D3(BJ) 10.4, CCSD(T) 9.1 (on 188). Between like-charged cases that differ only in the ion or the ligand, the 2741 changes were off by 121% of their measured mean size, and 93% of the 1754 of a power of ten or more had the right sign. Within one oxidation state, the 2708 changes were off by 120% of their measured mean size, and 93% of the 1736 of a power of ten or more had the right sign. The check of ωB97M-V, whose marks were 2 powers of ten, 50% and 85%, was missed. For the 270 with a ligand that we class, like this one, as binding by one donor, the mean error was +6.9, with a standard deviation of 5.1. For the 19 with this ion, the mean error was +18.2, with a standard deviation of 9.7. Too few have this case's charges or this ligand to give an error for those.", "log₁₀ K of binding": {"ωB97M-V": 1.9, "PBE0-D3(BJ)": 2.5, "r²SCAN-D4": 2.2, "LC-ωPBE-D3(BJ)": 3.3}, "agreement": "The 4 methods agree in sign, and span 1.4, or 74% of ωB97M-V's value. They share the structures and the model of the water, whose errors aren't in that spread.", "in_another_continuum": {"ωB97M-V in C-PCM": 4.5}}], "free_energy's_parts_kJ_per_mol": {"ωB97M-V energy in SMD": -32.9, "B3LYP-D4 nuclear motion, with spin and symmetry": 21.9, "total with no outer waters": -11.0, "ωB97M-V change to the model with outer waters": 2.9, "total with 12 outer waters": -8.1}, "species": [{"species": "[Fe(C₆H₅N₃)(H₂O)₅]³⁺", "spin": "sextet", "spins_tried": ["sextet"], "ωB97M-V_⟨S²⟩": 8.754, "coordination_number": 6, "shape": "octahedral", "opposite_each_other": ["H₂O and H₂O", "H₂O and H₂O", "H₂O and ring N (like atom 1) of C₆H₅N₃"], "bonds_to_the_centre": [{"donor": "ring N (like atom 1) of C₆H₅N₃", "B3LYP-D4_lengths_Å": [2.064], "ωB97M-V_bond_orders": [0.31]}, {"donor": "H₂O", "B3LYP-D4_lengths_Å": [2.038, 2.047, 2.052, 2.053, 2.062], "ωB97M-V_bond_orders": [0.26, 0.26, 0.26, 0.26, 0.24]}], "ωB97M-V_charges_e": {"Fe": 2.0, "C₆H₅N₃": 0.22, "H₂O, on average": 0.16}, "ωB97M-V_spin_on_the_centre": 4.4, "the_ligands'_movable_protons_are_on": {"ring N (like atom 1)": 1}, "most_positive_proton": {"on": "O", "ωB97M-V_charge_e": 0.46, "B3LYP-D4_bond_length_Å": 0.974}, "ωB97M-V_levels_eV": {"highest filled": -9.543, "lowest empty": -2.747}, "ωB97M-V_dipole_D": 20.29, "B3LYP-D4_zero_point_energy_kJ_per_mol": 611.0, "symmetry_number": 4, "searched": {"relaxations by the learned potential": 880, "constitutions ranked by DFT": 63, "forms that DFT began to relax": 23}, "other_forms": [{"form": "[Fe(C₆H₅N₃)(H₂O)₆]³⁺", "spin": "sextet", "shape": "capped trigonal prismatic", "donors": {"ring N (like atom 1) of C₆H₅N₃": 1, "H₂O": 6}, "the_ligands'_movable_protons_are_on": {"ring N (like atom 1)": 1}, "free_energy_above_it_with_no_outer_waters_kJ_per_mol": {"ωB97M-V": 36.0, "PBE0-D3(BJ)": 40.7, "r²SCAN-D4": 32.8, "LC-ωPBE-D3(BJ)": 42.6}}, {"form": "[Fe(C₆H₆N₃)(OH)(H₂O)₄]³⁺", "spin": "sextet", "shape": "octahedral", "donors": {"ring N (like atom 2) of C₆H₆N₃": 1, "H₂O": 4, "OH": 1}, "the_ligands'_movable_protons_are_on": {"ring N (like atom 1)": 2}, "free_energy_above_it_with_no_outer_waters_kJ_per_mol": {"ωB97M-V": 33.2, "PBE0-D3(BJ)": 30.0, "r²SCAN-D4": 25.4, "LC-ωPBE-D3(BJ)": 26.5}}], "its_clusters_with_outer_waters": [{"hydrogen_bonds_given_to_the_outer_waters": 11, "hydrogen_bonds_taken_from_them": 2, "ωB97M-V_charge_on_them_e": 0.93, "B3LYP-D4_bonds_to_the_centre_Å": {"ring N (like atom 1) of C₆H₅N₃": [2.138], "H₂O": [2.017, 2.027, 2.033, 2.052, 2.059]}, "ωB97M-V_chemical_potential_less_that_with_no_outer_waters_kJ_per_mol": -93.2}]}, {"species": "C₆H₅N₃", "spin": "singlet", "the_ligands'_movable_protons_are_on": {"ring N (like atom 1)": 1}, "most_positive_proton": {"on": "N", "ωB97M-V_charge_e": 0.377, "B3LYP-D4_bond_length_Å": 1.019}, "ωB97M-V_most_negative_donor's_charge_e": -0.27, "ωB97M-V_levels_eV": {"highest filled": -8.981, "lowest empty": 0.652}, "ωB97M-V_dipole_D": 5.94, "ωB97M-V_SMD_solvation_energy_kJ_per_mol": -43.2, "B3LYP-D4_zero_point_energy_kJ_per_mol": 279.1, "symmetry_number": 1, "searched": {"relaxations by the learned potential": 176, "constitutions ranked by DFT": 2, "forms that DFT began to relax": 2}, "its_clusters_with_outer_waters": [{"hydrogen_bonds_given_to_the_outer_waters": 1, "hydrogen_bonds_taken_from_them": 2, "ωB97M-V_charge_on_them_e": -0.08, "ωB97M-V_chemical_potential_less_that_with_no_outer_waters_kJ_per_mol": 19.0}, {"hydrogen_bonds_given_to_the_outer_waters": 1, "hydrogen_bonds_taken_from_them": 2, "ωB97M-V_charge_on_them_e": -0.08, "ωB97M-V_chemical_potential_less_that_with_no_outer_waters_kJ_per_mol": 19.6}, {"hydrogen_bonds_given_to_the_outer_waters": 1, "hydrogen_bonds_taken_from_them": 2, "ωB97M-V_charge_on_them_e": -0.07, "ωB97M-V_chemical_potential_less_that_with_no_outer_waters_kJ_per_mol": 11.4}]}, {"species": "[Fe(C₆H₅N₃)₂(H₂O)₄]³⁺", "spin": "sextet", "spins_tried": ["sextet"], "ωB97M-V_⟨S²⟩": 8.755, "coordination_number": 6, "shape": "octahedral", "opposite_each_other": ["H₂O and H₂O", "H₂O and ring N (like atom 1) of C₆H₅N₃", "H₂O and ring N (like atom 1) of C₆H₅N₃"], "bonds_to_the_centre": [{"donor": "ring N (like atom 1) of C₆H₅N₃", "B3LYP-D4_lengths_Å": [2.069, 2.079], "ωB97M-V_bond_orders": [0.3, 0.3]}, {"donor": "H₂O", "B3LYP-D4_lengths_Å": [2.058, 2.058, 2.068, 2.07], "ωB97M-V_bond_orders": [0.25, 0.25, 0.24, 0.23]}], "ωB97M-V_charges_e": {"Fe": 1.96, "C₆H₅N₃, on average": 0.22, "H₂O, on average": 0.15}, "ωB97M-V_spin_on_the_centre": 4.38, "the_ligands'_movable_protons_are_on": {"ring N (like atom 1)": 2}, "most_positive_proton": {"on": "O", "ωB97M-V_charge_e": 0.458, "B3LYP-D4_bond_length_Å": 0.974}, "ωB97M-V_levels_eV": {"highest filled": -9.524, "lowest empty": -2.731}, "ωB97M-V_dipole_D": 19.52, "ωB97M-V_SMD_solvation_energy_kJ_per_mol": -1550.3, "B3LYP-D4_zero_point_energy_kJ_per_mol": 830.6, "symmetry_number": 2, "searched": {"relaxations by the learned potential": 364, "constitutions ranked by DFT": 36, "forms that DFT began to relax": 17}, "B3LYP-D4_harmonic_wavenumbers_cm⁻¹": "66i 22 28 44 49 66 74 102 116 121 133 136 147 151 156 171 181 187 205 215 224 229 231 294 300 302 316 335 348 385 402 425 432 439 440 446 447 548 549 578 579 631 647 648 654 658 672 681 684 721 723 774 775 792 792 799 800 885 887 914 914 991 993 1018 1018 1036 1037 1056 1058 1132 1133 1149 1150 1197 1199 1266 1267 1312 1314 1315 1316 1331 1341 1426 1427 1430 1430 1481 1482 1540 1541 1568 1572 1578 1581 1645 1646 1672 1673 3200 3200 3210 3211 3227 3227 3238 3239 3550 3551 3706 3708 3714 3722 3786 3788 3794 3805", "B3LYP-D4_atoms_Å": "Fe 0.000 0.000 0.000; C -2.261 2.102 -2.951; C -2.839 3.256 -3.501; C -2.516 4.449 -2.871; C -1.652 4.496 -1.745; C -1.079 3.354 -1.205; C -1.405 2.139 -1.832; N -1.057 0.829 -1.574; N -1.625 0.033 -2.443; N -2.338 0.772 -3.260; H -3.499 3.209 -4.368; H -2.936 5.383 -3.251; H -1.431 5.465 -1.293; H -0.409 3.397 -0.348; C -2.507 2.522 2.383; C -3.731 3.126 2.709; C -4.826 2.701 1.972; C -4.713 1.712 0.958; C -3.503 1.115 0.641; C -2.384 1.544 1.375; N -1.046 1.211 1.327; N -0.381 1.896 2.221; N -1.231 2.671 2.852; H -3.807 3.882 3.491; H -5.807 3.136 2.176; H -5.612 1.414 0.414; H -3.427 0.350 -0.130; O 1.500 1.371 -0.325; O -1.378 -1.512 0.226; O 1.063 -0.695 1.635; O 1.053 -1.315 -1.200; H -2.860 0.322 -4.016; H -0.893 3.288 3.595; H 1.703 1.667 -1.230; H 2.349 1.229 0.129; H -1.125 -2.258 0.798; H -1.809 -1.889 -0.561; H 1.181 -0.129 2.419; H 1.919 -1.126 1.464; H 1.992 -1.143 -1.385; H 0.951 -2.274 -1.073", "its_clusters_with_outer_waters": [{"hydrogen_bonds_given_to_the_outer_waters": 10, "hydrogen_bonds_taken_from_them": 3, "ωB97M-V_charge_on_them_e": 0.83, "B3LYP-D4_bonds_to_the_centre_Å": {"ring N (like atom 1) of C₆H₅N₃": [2.125, 2.135], "H₂O": [2.007, 2.011, 2.04, 2.07]}, "ωB97M-V_chemical_potential_less_that_with_no_outer_waters_kJ_per_mol": -82.7}], "the_first_cluster's_B3LYP-D4_atoms_Å": "Fe 0.000 0.000 0.000; C -2.105 1.606 -3.423; C -2.541 2.665 -4.237; C -2.108 3.929 -3.868; C -1.272 4.137 -2.737; C -0.840 3.092 -1.937; C -1.274 1.803 -2.301; N -1.070 0.559 -1.749; N -1.706 -0.339 -2.452; N -2.324 0.258 -3.446; H -3.183 2.495 -5.102; H -2.415 4.793 -4.461; H -0.963 5.156 -2.494; H -0.197 3.256 -1.075; C -2.341 3.143 1.856; C -3.540 3.844 2.068; C -4.657 3.341 1.421; C -4.591 2.182 0.599; C -3.409 1.488 0.394; C -2.265 1.993 1.042; N -0.949 1.593 1.058; N -0.259 2.406 1.814; N -1.062 3.328 2.296; H -3.580 4.731 2.701; H -5.618 3.843 1.545; H -5.505 1.830 0.117; H -3.369 0.597 -0.228; O 1.463 1.254 -0.577; O -1.538 -1.169 0.545; O 0.999 -0.573 1.683; O 0.926 -1.498 -1.088; H -2.888 -0.313 -4.124; H -0.677 4.072 2.932; H 1.985 1.125 -1.426; H 2.011 1.759 0.078; H -1.725 -1.413 1.491; H -1.851 -1.914 -0.054; H 0.843 -1.529 1.949; H 1.985 -0.420 1.692; H 1.930 -1.432 -1.004; H 0.686 -2.431 -0.815; O 1.078 -0.941 -3.869; H 1.493 -1.684 -4.333; H 0.890 -1.277 -2.967; O 2.827 0.812 -2.773; H 3.088 1.564 -3.326; H 2.237 0.239 -3.328; O -2.172 -3.002 -1.214; H -1.345 -3.508 -1.066; H -1.968 -2.363 -1.924; O 2.605 2.537 1.478; H 2.950 3.437 1.380; H 1.694 2.624 1.834; O 3.610 -0.009 1.605; H 4.184 -0.257 2.345; H 3.483 0.965 1.662; O 1.932 -4.331 4.228; H 2.570 -4.962 3.858; H 2.474 -3.712 4.744; O 0.421 -3.076 2.326; H 0.968 -3.528 3.015; H -0.454 -2.896 2.729; O -2.024 -1.965 3.053; H -1.988 -1.293 3.753; H -2.874 -2.418 3.174; O 3.542 -1.220 -0.915; H 3.677 -0.781 -0.046; H 3.621 -0.502 -1.574; O 0.262 -3.927 -0.249; H 0.324 -3.759 0.727; H 0.871 -4.654 -0.445; O -3.799 -1.219 -5.224; H -4.524 -1.714 -4.809; H -3.277 -1.892 -5.690; O -0.085 5.267 3.963; H 0.503 5.903 3.524; H 0.439 4.918 4.702"}], "notes_on_the_results": {"doubts": ["[Fe(C₆H₅N₃)(H₂O)₅]³⁺: There is no value by ωB97M-V in a vacuum, since its self-consistent field didn't converge."]}, "run_times": ["a search by a learned potential (OrbMol-v2, with a cheap continuum), with single points by B3LYP-D4 in C-PCM water in PySCF (33 atoms): 1,388 s on 16 vCPUs (Intel Xeon).", "relaxation of the likeliest forms by B3LYP-D4 in C-PCM water, in PySCF, 4 runs (30 to 33 atoms): 236 to 2,783 s each on 16 vCPUs (AMD EPYC).", "a search by a learned potential (OrbMol-v2, with a cheap continuum), with single points and forces by B3LYP-D4 in C-PCM water in PySCF, 3 runs (33 to 41 atoms): 1,914 to 3,953 s each on 16 vCPUs (AMD EPYC).", "a search by a learned potential (OrbMol-v2, with a cheap continuum and a closed-shell stand-in for the centre), with single points and forces by B3LYP-D4 in C-PCM water in PySCF, 2 runs (30 to 41 atoms): 871 to 4,174 s each on 16 vCPUs (AMD EPYC).", "a search by a learned potential (OrbMol-v2, with a cheap continuum), with single points by B3LYP-D4 in C-PCM water in PySCF, 2 runs (3 to 14 atoms): 18 to 173 s each on 8 vCPUs (AMD EPYC).", "relaxation of the likeliest forms by B3LYP-D4 in C-PCM water, in PySCF, 2 runs (3 to 14 atoms): 17 to 103 s each on 4 vCPUs (AMD EPYC).", "vibrations by B3LYP-D4 in C-PCM water, in PySCF, 2 runs (3 to 14 atoms): 5 to 401 s each on 4 vCPUs (AMD EPYC).", "def2-TZVPD single points in PySCF, in four functionals in SMD water, and in ωB97M-V also in C-PCM and a vacuum, 2 runs (3 to 14 atoms): 11 to 307 s each on 4 vCPUs (AMD EPYC).", "def2-TZVPD single points in PySCF, in four functionals in SMD water, and in ωB97M-V also in C-PCM and a vacuum, 6 runs (30 to 33 atoms): 1,485 to 3,361 s each on 8 vCPUs (AMD EPYC, Intel Xeon).", "vibrations by B3LYP-D4 in C-PCM water, in PySCF, 6 runs (30 to 41 atoms): 978 to 2,080 s each on 32 vCPUs (AMD EPYC, Intel Xeon).", "a search of outer waters by a learned potential (OrbMol-v2, with a cheap continuum), 5 runs (50 to 77 atoms): 1,027 to 2,447 s each on 32 vCPUs (AMD EPYC).", "relaxation with outer waters by B3LYP-D4 in C-PCM water, in PySCF, 2 runs (66 to 77 atoms): 1,571 to 2,596 s each on 32 vCPUs (AMD EPYC, Intel Xeon).", "vibrations with outer waters by B3LYP-D4 in C-PCM water, in PySCF, 23 runs (50 to 77 atoms): 1,050 to 5,850 s each on 32 vCPUs (AMD EPYC, Intel Xeon).", "def2-TZVPD single points in PySCF, in three functionals in SMD water (66 atoms): 2,221 s on 32 vCPUs (AMD EPYC).", "relaxation with outer waters by B3LYP-D4 in C-PCM water, in PySCF, 3 runs (50 atoms): 621 to 928 s each on 16 vCPUs (AMD EPYC).", "def2-TZVPD single points in PySCF, in three functionals in SMD water, 3 runs (50 atoms): 852 to 1,136 s each on 16 vCPUs (AMD EPYC, Intel Xeon).", "relaxation of the likeliest forms by B3LYP-D4 in C-PCM water, in PySCF, 2 runs (41 atoms): 3,566 to 3,582 s each on 32 vCPUs (AMD EPYC).", "def2-TZVPD single points in PySCF, in four functionals in SMD water, and in ωB97M-V also in C-PCM and a vacuum, 8 runs (41 atoms): 1,913 to 3,326 s each on 16 vCPUs (AMD EPYC, Intel Xeon).", "def2-TZVPD single points in PySCF, in three functionals in SMD water (77 atoms): 2,808 s on 60 vCPUs (Intel Xeon)."]}